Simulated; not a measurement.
{"formula": "Cs2Pa3ReO12", "space_group": "R-3m", "property": "relaxed structure and formation energy", "method": {"name": "r²SCAN", "program": "dft", "known_error": "On compounds of Pa to Cm in our tests, with or without rVV10, it missed over 50 measured formation enthalpies by 0.07 to 0.08 eV per atom and 147 volumes by 2.2% on average. Its competing phases and elements may have used any of our builds. Put on one zero, their energies agreed within 0.13 meV per atom in nine of ten, but about one magnetic run in fifty ended in another state."}, "notes": ["A learned potential took the relaxation's first steps, and DFT finished it. No distortion of lower symmetry was looked for, except any that an order of spins or orbitals brings, so the crystal may be unstable against one.", "The values with spin–orbit coupling rest on a further run, with no atom moved. All the others leave it out. With Pa to Cm we haven't tested the coupling's effect on the formation energy against measurement, and it can differ much between functionals and between programs.", "The hull is built from a list of measured and predicted phases of these elements, in the same method. Most of those were relaxed by a learned potential and then loosely by DFT, which in a few left the potential's cell as it was.", "In our tests the cohesive energies of 22 transition metals missed by 0.4 eV per atom on average, and a compound carries its elements' errors in proportion.", "In our tests the cohesive energies of Th to Cm missed by up to 1 eV per atom.", "A label such as O1 counts that element's sites, in the structure's order.", "The formation energy is relative to bcc Cs, tetragonal Pa, hcp Re and O₂ molecules.", "Our list of phases has no other structure of this formula, so none was compared.", "Few compounds of Pa have been made, so a missing competing phase is likelier than usual.", "Protactinium has no stable isotope, so this crystal is radioactive.", "Where empty 5f levels set the gap, that in r²SCAN can be far narrower than a hybrid functional's, and we haven't tested it against measurement.", "With spin–orbit coupling a gap in r²SCAN is usually too narrow, so it needn't be nearer the real one than the gap without."], "values": {"formation_energy_eV_per_atom": -3.031, "energy_above_hull_meV_per_atom": 68, "cohesive_energy_eV_per_atom": 6.48, "band_gap_eV": 2.31, "gap_is_direct": false, "least_direct_gap_eV": 2.4, "density_g_per_cm3": 6.38, "volume_Å3_per_atom": 19.32, "magnetic_order": "none", "formation_energy_with_spin_orbit_eV_per_atom": -3.046, "band_gap_with_spin_orbit_eV": 2.04, "least_direct_gap_with_spin_orbit_eV": 2.08, "dimensions_of_bonding": 3, "is_polar": false, "nearest_neighbours_Å": {"Re–O": 1.87, "Pa–O": 2.14, "Cs–O": 3.37}, "neighbours": {"Cs": "18 O at 3.37 to 4.06 Å", "Pa": "6 O (4 at 2.14 and 2 at 2.24 Å) [PaO₆ octahedron]", "Re": "6 O at 1.87 Å [ReO₆ octahedron]", "O1": "1 Re at 1.87 Å, 1 Pa at 2.24 Å and 1 Cs at 3.61 Å", "O2": "2 Pa at 2.14 Å (137° apart) and 3 Cs (1 at 3.37, 1 at 3.93 and 1 at 4.00 Å)"}, "shortest_distances_of_other_pairs_Å": {"Pa–Re": 3.91, "Pa–Pa": 3.98}, "lowest_mixture_of_other_formulas": [{"formula": "Pa2O5", "space_group": "R-3m", "share_of_atoms": 0.389, "formation_energy_eV_per_atom": -3.848, "structure_is_from": "our own calculations"}, {"formula": "CsReO4", "space_group": "Pnma", "share_of_atoms": 0.333, "formation_energy_eV_per_atom": -2.056, "structure_is_from": "the Materials Project"}, {"formula": "CsPaO3", "space_group": "Fd-3m", "share_of_atoms": 0.278, "formation_energy_eV_per_atom": -3.303, "structure_is_from": "our own calculations"}], "energy_above_that_mixture_meV_per_atom": 68}, "structure": {"cell": {"a": 7.969, "c": 18.974}, "sites": [["Cs", "6c", 0, 0, 0.3781], ["Pa", "9d", 0.5, 0, 0.5], ["Re", "3a", 0, 0, 0], ["O", "18h", 0.1112, 0.8888, 0.944], ["O", "18h", 0.1276, 0.8724, 0.1931]], "relaxed_in": "r²SCAN", "before_relaxation": {"source": "a calculated one from the Alexandria database", "space_group": "R-3m", "cell": {"a": 8.029, "c": 19.153}, "sites": [["Cs", "6c", 0, 0, 0.3798], ["Pa", "9d", 0.5, 0, 0.5], ["Re", "3a", 0, 0, 0], ["O", "18h", 0.1119, 0.8881, 0.9436], ["O", "18h", 0.1277, 0.8723, 0.192]]}}, "notes_on_the_results": {"notes": ["Through its 6 O, Pa shares corners with 4 Pa (Pa–O–Pa 137°) and 2 Re. Through its 6 O, Re shares corners with 6 Pa. That count leaves out Cs.", "No moments survive from a start with parallel spins.", "The band gap is indirect, from the zone-boundary point k = (0, 0, 1.5) to the zone-boundary point k = (0, 0.5, 1). The least direct gap lies at the zone-boundary point k = (0, 0, 1.5). Here k is in the reciprocal axes of the conventional cell."]}, "run_times": {"relaxation_and_ground_state": ["The learned potential PET-MAD, first guess at the structure, which DFT may not use (18 atoms): 13 s on 4 vCPUs (AMD EPYC).", "r²SCAN single point, 3 runs (18 atoms): from 11 s (3×3×3 k-mesh) to 23 s (5×5×5 k-mesh) on 4 vCPUs (Intel Xeon), summing to 51 s.", "r²SCAN relaxation (18 atoms, 3×3×3 k-mesh, 6 steps): 35 s on 4 vCPUs (Intel Xeon).", "r²SCAN single point with band energies (18 atoms, 3×3×3 k-mesh, bands at 41 k-points): 10 s on 16 vCPUs (Intel Xeon).", "r²SCAN single point with band energies (18 atoms, 3×3×3 k-mesh, bands at 30 k-points): 25 s on 4 vCPUs (Intel Xeon).", "r²SCAN+SOC single point with band energies, 2 runs (18 atoms, 3×3×3 k-mesh): 18 s (bands at 9 k-points) and 20 s (with a search for the band edges over many further k-points) on 16 vCPUs (Intel Xeon).", "Together these used 21 vCPU-minutes."]}}